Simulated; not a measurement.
{"formula": "Sr3Ca5Mn7FeO24", "space_group": "Cm", "property": "Bader charges", "method": {"name": "r²SCAN+U (U = 1.7 eV on Mn and 2.5 eV on Fe), with Bader's analysis of the density", "program": "our DFT code", "known_error": "In our tests on over 100 crystals, our DFT code's and VASP's mean charges of an element differed by 0.01 e in the median, and by about 0.3 e at most, in perchlorates, where our DFT code's match a calculation with all the electrons."}, "notes": ["Sites are numbered by element in the order of the structure's list, and are given only where an element's atoms differ by 0.05 e or more.", "A Bader charge is not an oxidation state: in a salt it's usually smaller, and in an alloy it also counts how the atoms share the space.", "Our own script averages the atoms' charges, and gives any maximum of the density on a bond between two like atoms of a non-metal or metalloid to those atoms.", "Electrons between the atoms, as in an electride, count as an atom's unless the density has a maximum there.", "The remaining notes are on the crystal's structure and ground state.", "r²SCAN+U can choose the wrong magnetic order, or give one to a crystal that really has none."], "caution": "The crystal's structure or ground state is in some doubt; see the notes after the results.", "values": {"mean_charges_e": {"Sr": 1.62, "Ca": 1.62, "Mn": 2.02, "Fe": 1.98, "O": -1.21}, "charges_of_unlike_sites_e": {"O1": -1.17, "O2": -1.22, "O3": -1.23, "O4": -1.18, "O5": -1.23, "O6": -1.22, "O7": -1.22, "O8": -1.2, "O9": -1.21, "O10": -1.21, "O11": -1.21, "O12": -1.22, "O13": -1.21, "O14": -1.18}, "mean_basin_volumes_Å3": {"Sr": 14.4, "Ca": 11.2, "Mn": 6.5, "Fe": 6.5, "O": 11.5}}, "structure": {"cell": {"a": 10.665, "b": 10.663, "c": 7.504, "beta": 90}, "sites": [["Sr", "2a", 0, 0, 0], ["Sr", "4b", 0.2493, 0.2502, 0.9977], ["Ca", "2a", 0.0002, 0, 0.513], ["Ca", "2a", 0.4987, 0, 0.0243], ["Ca", "2a", 0.4993, 0, 0.5026], ["Ca", "4b", 0.2503, 0.2505, 0.4988], ["Mn", "2a", 0.2512, 0, 0.7467], ["Mn", "2a", 0.7479, 0, 0.7467], ["Mn", "2a", 0.7498, 0, 0.2542], ["Mn", "4b", 0.4995, 0.2485, 0.7466], ["Mn", "4b", 0.4992, 0.2504, 0.2539], ["Fe", "2a", 0.2489, 0, 0.2536], ["O", "2a", 0.2211, 0, 0.5005], ["O", "2a", 0.2768, 0, 0.9977], ["O", "2a", 0.7188, 0, 0.9983], ["O", "2a", 0.7809, 0, 0.4988], ["O", "4b", 0.0005, 0.279, 0.9982], ["O", "4b", 0.1246, 0.1256, 0.7685], ["O", "4b", 0.1239, 0.3758, 0.2848], ["O", "4b", 0.1257, 0.1275, 0.2297], ["O", "4b", 0.1256, 0.3739, 0.7095], ["O", "4b", 0.3727, 0.3735, 0.2258], ["O", "4b", 0.3737, 0.1259, 0.7129], ["O", "4b", 0.3739, 0.3747, 0.7716], ["O", "4b", 0.3763, 0.1244, 0.2816], ["O", "4b", 0.4969, 0.2799, 0.4992]], "relaxed_in": "r²SCAN+U (U = 1.7 eV on Mn and 2.5 eV on Fe)", "starting_structure": "a calculated one from the Alexandria database"}, "ground_state": {"method": "r²SCAN+U", "program": "our DFT code", "energy_above_hull_meV_per_atom": 43, "magnetic_order": "ferrimagnetic", "kind_of_order_is_decided_in_this_method": false}, "notes_on_the_results": {"notes": ["The remaining notes are on the crystal's structure and ground state.", "The magnetic order is undecided, since the lowest states are too close to rank with confidence.", "The crystal comes out as a metal with its U, which suits insulators: a U favours moments, and an order of charges or orbitals that would open a gap can be missed."]}, "run_times": {"this_property": ["Our DFT code, r²SCAN+U single point with Bader charges (40 atoms, 200 k-points, spin-polarised): 3.8 min on 16 vCPUs (AMD EPYC)."]}}